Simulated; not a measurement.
{"formula": "Nb5Cu", "space_group": "Cmmm", "property": "relaxed structure and formation energy", "method": {"name": "r²SCAN", "program": "dft", "known_error": "On alloys and other crystals with few anions or none in our tests, it missed measured formation enthalpies by 0.05 eV per atom and volumes by 1.5% on average. Its competing phases and elements may have used any of our builds. Put on one zero, their energies agreed within 0.13 meV per atom in nine of ten, but about one magnetic run in fifty ended in another state."}, "notes": ["A learned potential took the relaxation's first steps, and DFT finished it. No distortion of lower symmetry was looked for, except any that an order of spins or orbitals brings, so the crystal may be unstable against one.", "The hull is built from a list of measured and predicted phases of these elements, in the same method. Most of those were relaxed by a learned potential and then loosely by DFT, which in a few left the potential's cell as it was.", "In our tests the cohesive energies of 22 transition metals missed by 0.4 eV per atom on average, and a compound carries its elements' errors in proportion.", "The states at the Fermi level are averaged over about 0.1 eV.", "A label such as Nb1 counts that element's sites, in the structure's order.", "The formation energy is relative to bcc Nb and fcc Cu."], "structure": {"cell": {"a": 4.527, "b": 13.37, "c": 3.373}, "sites": [["Nb", "2a", 0, 0, 0], ["Nb", "4i", 0, 0.3346, 0], ["Nb", "4j", 0, 0.1614, 0.5], ["Cu", "2c", 0.5, 0, 0.5]], "relaxed_in": "r²SCAN", "before_relaxation": {"source": "a calculated one from the Alexandria database", "space_group": "Cmmm", "cell": {"a": 4.561, "b": 13.528, "c": 3.381}, "sites": [["Nb", "2a", 0, 0, 0], ["Nb", "4i", 0, 0.3347, 0], ["Nb", "4j", 0, 0.1625, 0.5], ["Cu", "2c", 0.5, 0, 0.5]]}}, "values": {"formation_energy_eV_per_atom": 0.066, "energy_above_hull_meV_per_atom": 71, "cohesive_energy_eV_per_atom": 5.94, "band_gap_eV": 0.0, "states_at_fermi_level_per_eV_per_atom": 1.04, "unenhanced_sommerfeld_coefficient_mJ_per_K2_per_mol_of_atoms": 2.46, "density_g_per_cm3": 8.59, "volume_Å3_per_atom": 17.01, "magnetic_order": "none", "dimensions_of_bonding": 3, "is_polar": false, "nearest_neighbours_Å": {"Nb–Nb": 2.74, "Nb–Cu": 2.78}, "neighbours": {"Nb1": "10 Nb (4 at 2.74, 4 at 3.16 and 2 at 3.37 Å) and 4 Cu at 2.82 Å", "Nb2": "2 Cu at 2.78 Å and 12 Nb at 2.82 to 3.37 Å", "Nb3": "12 Nb (8 at 2.74 to 2.86 and 4 at 3.28 to 3.37 Å) and 2 Cu at 3.13 Å", "Cu": "12 Nb (4 at 2.78, 4 at 2.82 and 4 at 3.13 Å)"}, "shortest_distances_of_other_pairs_Å": {"Cu–Cu": 3.37}, "lowest_mixture_of_other_formulas": [{"formula": "Nb", "share_of_atoms": 0.75}, {"formula": "NbCu2", "space_group": "P6/mmm", "share_of_atoms": 0.25, "formation_energy_eV_per_atom": -0.02, "structure_is_by_analogy": true}], "energy_above_that_mixture_meV_per_atom": 71}, "notes_on_the_results": {"notes": ["Another structure of this formula, one from Alexandria in space group P4/mmm, lies 21 meV per atom below the crystal. That structure has a formation energy of 0.045 eV per atom and 17.0 Å³ per atom, and is listed with 6 atoms in its primitive cell. On its own mesh of k-points, that structure's gap is zero in r²SCAN.", "No lower state came from starting with parallel or opposed spins."]}, "run_times": {"relaxation_and_ground_state": ["The learned potential PET-MAD, first guess at the structure, which DFT may not use (6 atoms): 12 s on 4 vCPUs (AMD EPYC).", "r²SCAN single point, 11 runs (6 atoms): from 13 s (320 k-points, light settings) to 32 s (320 k-points, spin-polarised, light settings) on 4 vCPUs (Intel Xeon), summing to 4.2 min.", "r²SCAN relaxation (6 atoms, 384 k-points, 6 steps): 32 s on 4 vCPUs (Intel Xeon).", "r²SCAN relaxation (6 atoms, 864 k-points, 5 steps): 15 s on 16 vCPUs (Intel Xeon).", "r²SCAN single point with band energies (6 atoms, 432 k-points, bands at 358 k-points): 4 s on 16 vCPUs (AMD EPYC).", "Together these used 25 vCPU-minutes."]}}